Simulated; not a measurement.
{"formula": "TiAl12", "space_group": "Im-3", "property": "optical response and colour of a metal", "method": {"name": "r²SCAN", "program": "dft", "known_error": "In our tests on 21 metals, its reflectance near 633 nm missed the measured one by 4 percentage points in the median, but by 19 to 28 in copper, TiN and AuAl₂, and in an earlier test by 38 in VN."}, "notes": ["The spectrum is that of independent particles, without local fields or spin–orbit coupling. The free electrons' damping isn't calculated, but taken as 0.1 eV. The transitions between bands are smeared by 0.1 eV, and their lifetimes, which would smooth peaks and dips, are left out.", "A reflectance is a flat surface's at normal incidence, and the colour is that of its mirror reflection in daylight. They and ε are means over polarisations. The film is free-standing and has that mean ε, and the sunlight is AM1.5G. The sphere is far smaller than the wavelength, and a value for a range is a mean over photon energy.", "The lowest plasmon is taken as the first energy at which ε₁ rises through zero with an ε₂ under 2, or under 5 if that zero is sharp. The strongest peak of energy loss can lie far higher. Over 8 eV ε₁ often grazes zero, so the plasmon can be many eV wide, and another zero could have counted. Its energy hasn't been tested against measurement."], "values": {"unscreened_plasma_energy_of_free_electrons_eV": 4.28, "lowest_plasmon_eV": 15.95, "interband_onset_eV": null, "reflectance_percent": {"450 nm": 75, "550 nm": 74, "633 nm": 74, "650 nm": 75}, "permittivity_at_633_nm": {"ε1": -22, "ε2": 40}, "interband_ε2": {"0.5 eV": 132, "0.75 eV": 105, "1 eV": 92, "1.25 eV": 80, "1.5 eV": 65, "2 eV": 39, "3 eV": 19, "5 eV": 4.6}, "plasmonic_quality_−ε1/ε2_at_633_nm": 0.57, "colour_CIELAB": {"L*": 89, "a*": 0, "b*": 0, "C*": 1}, "sunlight_absorbed_by_an_opaque_piece_percent": 24, "daylight_through_a_10_nm_film_percent": 9, "absorption_of_a_small_sphere_in_water_um2_per_um3": {"400 to 700 nm": 6.9, "700 to 1350 nm": 1.9}, "mean_interband_ε2_from_800_to_2500_nm": 91}, "structure": {"cell": {"a": 7.599}, "sites": [["Ti", "2a", 0, 0, 0], ["Al", "24g", 0, 0.1876, 0.3077]], "relaxed_in": "r²SCAN", "starting_structure": "a calculated one, made by putting other elements into a structure from the Materials Project or the Crystallography Open Database and relaxing it with the learned potential PET-OMat"}, "ground_state": {"method": "r²SCAN", "program": "dft", "energy_above_hull_meV_per_atom": 80, "magnetic_order": "none"}, "notes_on_the_results": {"notes": ["With the transitions between bands, the lowest plasmon lies at 15.95 eV, where the mean ε₁ rises through zero and ε₂, with the free electrons' part, is 0.07.", "The mean ε₂ of the transitions between bands is already over 1 at 0.3 eV, the lowest energy that is looked at, so no onset is given. A clear window, in which it stays under 1 just above the plasmon, is looked for only where the plasmon lies under 5 eV.", "The absorption of a small sphere of it in water has no strong, clear peak between 0.5 and 5 eV, but rises to 40 μm² per μm³ by 5 eV. The sphere's plasmon needs ε₁ near −3.5 and a small ε₂."]}, "run_times": {"this_property": ["r²SCAN single point with independent-particle optics (13 atoms, 256 k-points, 97 bands, k·p interpolation between the k-points): 29 s on 4 vCPUs (AMD EPYC)."]}}